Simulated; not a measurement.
{"formula": "Ca2AuSb", "space_group": "Amm2", "property": "plasma frequency and Fermi velocity", "method": {"name": "r²SCAN+rVV10", "program": "The DFT code and BoltzTraP2 26.3.1", "known_error": "In our tests on 28 metals, its plasma frequencies missed the measured ones by 13% in the median and were mostly too high, most of all in the magnets Fe and FeSn, at 1.7 and 2.6 times the measured."}, "notes": ["BoltzTraP2 interpolated the bands from 791 irreducible k-points. The sums over the Fermi surface are at 300 K, without spin–orbit coupling. The plasma frequency is Drude's, unscreened. All electrons are taken to have one mean free path λ, which isn't calculated. Correlations that make electrons heavier are left out."], "values": {"plasma_frequency_eV": 1.24, "rms_fermi_velocity_1e5_m_per_s": 2.21, "resistivity_times_mean_free_path_1e-16_ohm_m2": 78.3, "lowest_plasma_frequency_eV": 0.86, "highest_plasma_frequency_eV": 1.49, "resistivity_times_mean_free_path_along_best_axis_1e-16_ohm_m2": 61.9, "resistivity_times_mean_free_path_along_worst_axis_1e-16_ohm_m2": 132}, "structure": {"cell": {"a": 4.522, "b": 4.236, "c": 11.382}, "sites": [["Ca", "2a", 0, 0, 0], ["Ca", "2b", 0.5, 0, 0.2807], ["Au", "2a", 0, 0, 0.7314], ["Sb", "2b", 0.5, 0, 0.5618]], "relaxed_in": "r²SCAN+rVV10", "starting_structure": "a calculated one from the Alexandria database"}, "ground_state": {"method": "r²SCAN+rVV10", "program": "dft", "energy_above_hull_meV_per_atom": 76, "magnetic_order": "none"}, "notes_on_the_results": {"notes": ["The plasma frequency is 1.49 eV along c, 1.29 along b and 0.86 along a, with a root mean square of 1.24. On their own k-mesh, these sums have 0.33 states per eV and atom at the Fermi level.", "The resistivity times λ is 61.9 × 10⁻¹⁶ Ω m² along c, 68.8 along b and 132 along a, with a harmonic mean of 78.3.", "The remaining notes are on the crystal's structure and ground state.", "Another structure of this formula, one from our own calculations in space group P2_1/m, lies 75 meV per atom below the crystal."]}, "run_times": {"this_property": ["r²SCAN+rVV10 single point with band energies (4 atoms, 420 k-points, bands at 132 k-points): 16 s on 4 vCPUs (Intel Xeon).", "r²SCAN+rVV10 single point with band energies, 4 runs (4 atoms, 420 k-points): from 6 s to 15 s (both of those: bands at 320 k-points) on 16 vCPUs, summing to 46 s.", "BoltzTraP2, band interpolation and Boltzmann transport, 3 runs (4 atoms, 4 bands): from 2 s (132 irreducible k-points) to 4 s (791 irreducible k-points) on 4 vCPUs (AMD EPYC), summing to 8 s.", "Together these used 14 vCPU-minutes."]}}